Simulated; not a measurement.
{"formula": "InSe", "space_group": "R3m", "property": "shifts of the vibrations at Γ with pressure", "method": {"name": "harmonic modes at Γ, from force constants by displacements in r²SCAN+rVV10, in cells with 2% less and more volume, with the shape and atoms relaxed", "program": "The DFT code, with our own scripts for the modes and their slopes", "known_error": "In our tests on 14 insulators without moments, half of 62 measured slopes, all under 10 cm⁻¹ per GPa, were met within 0.4, and nine in ten within 1.1."}, "notes": ["A Grüneisen parameter is −d ln ν/d ln V, and a slope is that times the frequency over the bulk modulus, both at zero pressure and 0 K.", "Under 50 cm⁻¹ neither a Grüneisen parameter nor a slope counts as a value, since a small error in the forces can change them much.", "In our tests, two codes' Grüneisen parameters differed by up to 0.15 for lines above 170 cm⁻¹, and mostly by up to 0.4 for those from 90 to 150, and none under 90 was compared. For a line near 90 cm⁻¹ that pressure softens fast, they were −5.9 and −4.4.", "Polar modes are taken at their transverse frequencies."], "caution": "The crystal's structure or ground state is in some doubt; see the notes after the results.", "structure": {"cell": {"a": 4.019, "c": 25.252}, "sites": [["In", "3a", 0, 0, 0], ["In", "3a", 0, 0, 0.1103], ["Se", "3a", 0, 0, 0.2832], ["Se", "3a", 0, 0, 0.4938]], "relaxed_in": "r²SCAN+rVV10", "starting_structure": "a calculated one from the Materials Project"}, "values": {"highest_mode_slope_cm-1_per_GPa": 4.7, "highest_mode_gruneisen_parameter": 0.52, "least_gruneisen_parameter_of_modes_from_50_cm-1": 0.32, "modes": [{"frequency_cm-1": 40, "symmetry": "E", "allowed_in": "Raman and infrared", "gruneisen_parameter": null, "slope_cm-1_per_GPa": null, "kinetic_energy_and_motion": "In 63%, Se 37%"}, {"frequency_cm-1": 114, "symmetry": "A1", "allowed_in": "Raman and infrared", "gruneisen_parameter": 1.5, "slope_cm-1_per_GPa": 6.6, "kinetic_energy_and_motion": "Se 69%, In 31%"}, {"frequency_cm-1": 174, "symmetry": "E", "allowed_in": "Raman and infrared", "gruneisen_parameter": 0.64, "slope_cm-1_per_GPa": 4.3, "kinetic_energy_and_motion": "Se 63%, In 37%; stretches In–Se"}, {"frequency_cm-1": 176, "symmetry": "E", "allowed_in": "Raman and infrared", "gruneisen_parameter": 0.57, "slope_cm-1_per_GPa": 4.0, "kinetic_energy_and_motion": "Se 60%, In 40%; stretches In–Se"}, {"frequency_cm-1": 191, "symmetry": "A1", "allowed_in": "Raman and infrared", "gruneisen_parameter": 0.32, "slope_cm-1_per_GPa": 2.4, "kinetic_energy_and_motion": "Se 59%, In 41%"}, {"frequency_cm-1": 228, "symmetry": "A1", "allowed_in": "Raman and infrared", "gruneisen_parameter": 0.52, "slope_cm-1_per_GPa": 4.7, "kinetic_energy_and_motion": "In 68%, Se 32%"}], "bulk_modulus_GPa": 25, "percent_change_of_axes_for_1_percent_of_volume": {"a": 0.18, "c": 0.63}}, "measured": ["Measured: bulk modulus 24 GPa (γ, single crystal, single-crystal XRD).", "Measured: bulk modulus 24 GPa (3-layer polytype, single crystal, single-crystal X-ray diffraction under pressure).", "Measured: bulk modulus 35 GPa (3-layer polytype, ultrasonic measurement)."], "ground_state": {"method": "r²SCAN+rVV10", "program": "dft", "energy_above_hull_meV_per_atom": 0, "magnetic_order": "none"}, "notes_on_the_results": {"notes": ["A separate calculation of its harmonic spectrum, by frozen waves, found no imaginary mode at its own wavevectors.", "The remaining notes are on the crystal's structure and ground state.", "At its size, the gap in r²SCAN+rVV10 is typically 20 to 40% too narrow, by our tests, and can be under half the real one."]}, "run_times": {"this_property": ["r²SCAN+rVV10 relaxation in a fixed cell, 7 runs (4 atoms, 392 k-points): from 27 s (1 step) to 90 s (5 steps) on 4 vCPUs (Intel Xeon), summing to 6.4 min.", "r²SCAN+rVV10 finite-difference Γ-point phonons with their ground state, 4 runs (4 atoms): from 61 s to 2.9 min (both of those: 800 k-points) on 16 vCPUs (AMD EPYC), summing to 8.0 min.", "Together these used 2.6 vCPU-hours."]}}